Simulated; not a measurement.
{"formula": "La2MgSn8", "space_group": "P4/mmm", "property": "optical response and colour of a metal", "method": {"name": "r²SCAN", "program": "dft", "known_error": "In our tests on 21 metals, its reflectance near 633 nm missed the measured one by 4 percentage points in the median, but by 19 to 28 in copper, TiN and AuAl₂, and in an earlier test by 38 in VN."}, "notes": ["The spectrum is that of independent particles, without local fields or spin–orbit coupling. The free electrons' damping isn't calculated, but taken as 0.1 eV. The transitions between bands are smeared by 0.1 eV, and their lifetimes, which would smooth peaks and dips, are left out.", "A reflectance is a flat surface's at normal incidence, and the colour is that of its mirror reflection in daylight. They and ε are means over polarisations. The film is free-standing and has that mean ε, and the sunlight is AM1.5G. The sphere is far smaller than the wavelength, and a value for a range is a mean over photon energy.", "r²SCAN misplaces the f levels of La, so the transitions from or to them are unreliable.", "The lowest plasmon is taken as the first energy at which ε₁ rises through zero with an ε₂ under 2, or under 5 if that zero is sharp. The strongest peak of energy loss can lie far higher. Over 8 eV ε₁ often grazes zero, so the plasmon can be many eV wide, and another zero could have counted. Its energy hasn't been tested against measurement.", "The remaining notes are on the crystal's structure and ground state.", "r²SCAN puts grey tin, the reference for Sn, about 0.1 eV per atom too far below white tin, the metal (against the real difference in Mehl et al., arXiv:2010.07168). So a metal's formation energy can be about 0.1 eV too high for each Sn atom, as our fit to measured intermetallics also finds, with a wide scatter. That changes its energy above the hull only where elemental Sn is a competing phase."], "structure": {"cell": {"a": 4.737, "c": 13.608}, "sites": [["La", "2g", 0, 0, 0.3254], ["Mg", "1a", 0, 0, 0], ["Sn", "2e", 0, 0.5, 0.5], ["Sn", "2h", 0.5, 0.5, 0.3124], ["Sn", "4i", 0, 0.5, 0.137]], "relaxed_in": "r²SCAN", "starting_structure": "a calculated one from the Alexandria database"}, "values": {"unscreened_plasma_energy_of_free_electrons_eV": 5.35, "least_unscreened_plasma_energy_over_polarisations_eV": 4.84, "polarisation_of_plasmon_and_onset": "across c", "lowest_plasmon_eV": 13.29, "interband_onset_eV": null, "reflectance_percent": {"450 nm": 67, "550 nm": 71, "633 nm": 74, "650 nm": 75}, "permittivity_at_633_nm": {"ε1": -18, "ε2": 19}, "interband_ε2": {"0.5 eV": 125, "0.75 eV": 73, "1 eV": 47, "1.25 eV": 37, "1.5 eV": 31, "2 eV": 18, "3 eV": 11, "5 eV": 6.1}, "plasmonic_quality_−ε1/ε2_at_633_nm": 0.98, "colour_CIELAB": {"L*": 88, "a*": 1, "b*": 4, "C*": 4}, "sunlight_absorbed_by_an_opaque_piece_percent": 24, "daylight_through_a_10_nm_film_percent": 22, "width_of_hyperbolic_range_eV": 0.0, "absorption_of_a_small_sphere_in_water_um2_per_um3": {"400 to 700 nm": 14, "700 to 1350 nm": 2.6}, "mean_interband_ε2_from_800_to_2500_nm": 56}, "ground_state": {"method": "r²SCAN", "program": "dft", "energy_above_hull_meV_per_atom": 69, "magnetic_order": "none"}, "notes_on_the_results": {"notes": ["The free electrons' plasma energy is 5.35 eV (5.6 across c and 4.8 along c). The plasmon is given for light polarised across c, where the crystal conducts best. With the transitions between bands, the lowest plasmon lies at 13.29 eV, where that polarisation's ε₁ rises through zero and ε₂, with the free electrons' part, is 0.21.", "For light polarised across c, the ε₂ of the transitions between bands is already over 1 at 0.3 eV, the lowest energy that is looked at, so no onset is given. A clear window, in which it stays under 1 just above the plasmon, is looked for only where the plasmon lies under 5 eV.", "At 633 nm, depending on the polarisation, it reflects 73% across c and 76% along c, a contrast of 3 points.", "The absorption of a small sphere of it in water has no strong, clear peak between 0.5 and 5 eV, but rises to 78 μm² per μm³ by 5 eV. The sphere's plasmon needs ε₁ near −3.5 and a small ε₂."]}, "run_times": {"this_property": ["r²SCAN single point with independent-particle optics (11 atoms, 196 k-points, 98-point k-mesh for the optics, 182 bands, k·p interpolation between the k-points): 2.1 min on 4 vCPUs (AMD EPYC)."]}}